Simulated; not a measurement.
{"formula": "Ba2InRuO6", "space_group": "Fm-3m", "property": "magnetic ordering temperature, exchange couplings and magnons", "method": {"name": "r²SCAN linear response, with a classical Monte Carlo", "program": "The DFT code and UppASD 6.0.2", "known_error": "On insulators it came within a fifth of the measured ordering temperature for 10 of 16 in our first test, but within a quarter for only 3 of 11 in a second, where it gave 0.5 to 5 times the measured one."}, "notes": ["These values belong to the calculated collinear order, which may well not be the real one, and another order would have others.", "The spins are turned slightly, with all the electrons free to relax, and the energy is mapped on E = −Σ J e·e over pairs of unit vectors, so a positive J favours parallel spins.", "The response is on a k-mesh of 64 points, with 212 empty bands and a smearing of 0.05 eV.", "The model leaves out anisotropy, which can hold a collinear order against a small gain.", "The Curie–Weiss temperature is much rougher than an ordering temperature, and can have the wrong sign where couplings compete.", "A coupling's neighbours are the number of such pairs that an atom of its first site has, on average.", "With the same couplings, quantum spins S would have mean-field and Curie–Weiss temperatures (S + 1)/S times as large as these classical ones.", "The remaining notes are on the crystal's structure and ground state.", "r²SCAN can choose the wrong magnetic order, or give one to a crystal that really has none."], "caution": "Some of these results are doubtful; see the notes after them.", "structure": {"cell": {"a": 8.216}, "sites": [["Ba", "8c", 0.25, 0.25, 0.25], ["In", "4a", 0, 0, 0], ["Ru", "4b", 0.5, 0.5, 0.5], ["O", "24e", 0.2614, 0, 0]], "relaxed_in": "r²SCAN", "starting_structure": "a calculated one from the Alexandria database"}, "values": {"neel_temperature_K": null, "mean_field_temperature_K": null, "curie_weiss_temperature_K": -153, "model_keeps_the_order": false, "magnon_bandwidth_meV": null, "mean_spins_with_what_they_induce_μB": {"Ru": 2.93}, "chief_couplings": [{"pair": "Ru–Ru", "distance_Å": 5.81, "neighbours": 12, "spins": "67% opposed", "J_meV": -3.29}, {"pair": "Ru–Ru", "distance_Å": 8.22, "neighbours": 6, "spins": "parallel", "J_meV": -0.01}]}, "ground_state": {"method": "r²SCAN", "program": "dft", "energy_above_hull_meV_per_atom": 0, "magnetic_order": "antiferromagnetic"}, "notes_on_the_results": {"notes": ["In this calculation it is an insulator. The moment on O (0.12 μB) counts as induced, and not as a spin.", "All of one atom's couplings add up to: Ru +11.4 meV. In such a sum each counts as positive where it favours this order. The model fades them out between 7 and 14 Å, and each sum is of the faded ones, though the chief couplings are given whole. Pairs that the crystal's symmetry relates have different couplings in this order, which no Heisenberg model on a rigid lattice would give. The couplings are therefore averaged, and then add up to: Ru +13.1 meV. In the model, parallel spins lie 26 meV per spin above this order, with the structure held.", "Cooled in UppASD, the model ends in a spiral or canted state, 0.01 meV per spin below this order. That gain is 0.1% of the cooled state's energy. In that state the Ru–Ru pairs at 5.81 Å that are opposed in this order have a mean cosine of −0.50, and the Ru–Ru pairs at 5.81 Å that are parallel in this order have a mean cosine of 0.00. That is for the averaged couplings. With those that were calculated, a small turn lowers this order's energy markedly, so a canted state or another order may lie lower.", "In a classical Monte Carlo (UppASD) the cooled state orders at 16 K, against 51 K in mean field. Since that state isn't the collinear order that was calculated, neither of its temperatures is given as a value. Couplings from small turns may not hold so far from the calculated order, so they suggest only that turning some spins would lower it. In one direction its order has next to no stiffness, since its layers or chains are hardly coupled or since couplings cancel, and a lone layer or chain of such spins never quite orders. So the Monte Carlo's figure is only an estimate: the temperature at which the order spreads across the finite sample that was simulated, or across one of its layers. Whether and where the real crystal orders would depend on its anisotropy and on quantum fluctuations, which are left out.", "In our tests this response put near neighbours' couplings up to about 4 meV too far in favour of the order that it started from. With couplings as weak as these, that can decide whether the order is stable, and raise its temperature and its magnons' energies and speeds.", "The remaining notes are on the crystal's structure and ground state.", "Without a U, the gap in r²SCAN of a compound with moments on an open d shell can be several times too narrow.", "The ground state leaves out spin–orbit coupling, which is strong on Ru, and can change or remove the moments, and with them the order and any gap."]}, "run_times": {"this_property": ["r²SCAN single point (20 atoms, 64 k-points, spin-polarised, light settings): 14 s on 4 vCPUs (AMD EPYC).", "r²SCAN single point with exchange couplings (20 atoms, 64 k-points, spin-polarised): 99 s on 16 vCPUs (AMD EPYC).", "UppASD, classical Heisenberg Monte Carlo temperature scan with the model's ground state and spin waves (2 spins and 78 couplings per cell, supercells of some thousands of spins): 32 s on 16 vCPUs (Intel Xeon).", "Together these used 36 vCPU-minutes."]}}